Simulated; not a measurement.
{"formula": "ZnSiAs2", "space_group": "R3m", "property": "band gap", "method": {"name": "HSE06, without phonons or spin–orbit coupling", "program": "dft", "known_error": "In our tests HSE06 closed several narrow gaps, of up to 0.3 eV, and an optical one of 0.75 eV. A zero can also be false where the real crystal has a lower symmetry."}, "caution": "The crystal's structure or ground state is in some doubt; see the notes after the results.", "structure": {"cell": {"a": 3.956, "c": 19.28}, "sites": [["Zn", "3a", 0, 0, 0], ["Si", "3a", 0, 0, 0.4842], ["As", "3a", 0, 0, 0.3658], ["As", "3a", 0, 0, 0.8685]], "relaxed_in": "r²SCAN", "starting_structure": "a calculated one from the Materials Project"}, "values": {"band_gap_eV": 0.0}, "measured": ["Measured on ZnSiAs2 (chalcopyrite, I-42d): band gap 1.7 eV (298 K).", "Measured on ZnSiAs2 (I-42d): band gap 1.7 eV.", "Measured on ZnSiAs2 (chalcopyrite, I-42d): band gap 1.74 eV (298 K, pseudodirect)."], "ground_state": {"method": "r²SCAN", "program": "dft", "energy_above_hull_meV_per_atom": 110, "band_gap_eV": 0.0, "magnetic_order": "none"}, "notes_on_the_results": {"notes": ["The valence and conduction bands overlap, by at least 0.09 eV.", "The remaining notes are on the crystal's structure and ground state.", "The crystal lies 110 meV per atom above another structure of this formula, one from the Materials Project in space group I-42d."]}, "run_times": {"this_property": ["HSE06 single point with band energies (4 atoms, 196 k-points, bands at 3 k-points): 38 s on 16 vCPUs (AMD EPYC)."]}}